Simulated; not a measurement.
{"formula": "CaYIrGa", "space_group": "Amm2", "property": "Mössbauer parameters", "of": {"nucleus": "193Ir"}, "method": {"name": "r²SCAN", "program": "dft", "known_error": "These runs use's own PAW data, which differ from the ground state's."}, "notes": ["Spin–orbit coupling is left out, which can move the gradients at and beside Ir. In our tests it moved some heavy elements' by next to nothing, and Bi's in Bi₂Se₃ by over half."], "structure": {"cell": {"a": 4.034, "b": 4.105, "c": 11.208}, "sites": [["Ca", "2a", 0, 0, 0], ["Y", "2b", 0.5, 0, 0.2886], ["Ir", "2a", 0, 0, 0.7232], ["Ga", "2b", 0.5, 0, 0.5883]], "relaxed_in": "r²SCAN", "starting_structure": "a calculated one from the Alexandria database"}, "values": {"sites": {"Ir": {"isomer_shift_mm_per_s": 1.71, "quadrupole_splitting_mm_per_s": 3.39, "Vzz_1e21_V_per_m2": 21.6, "asymmetry": 0.3, "Vzz_axis": "along b"}}}, "ground_state": {"method": "r²SCAN", "program": "dft", "energy_above_hull_meV_per_atom": 70, "magnetic_order": "none"}, "notes_on_the_results": {"notes": ["The parameters are for atoms at rest. Velocities are for the γ ray of 73 keV. The splitting has the sign of eQVzz, for the ground level's tabulated quadrupole moment Q of +751 mb (Stone, IAEA, INDC(NDS)-0833, 2021).", "By Löwdin's projections in the DFT code, Ir's d orbitals hold 8.20 electrons, and dxy + dx²−y² − (dxz + dyz)/2 − dz² is −0.09, with z along the axis of Vzz. These counts move charge from anions to cations, so they compare only between sites with like neighbours, and to about 0.03 electron. A positive imbalance makes Vzz more positive, but uneven p orbitals, which aren't counted, often outweigh it.", "The isomer shift is against Ir metal, from the density at the nucleus by a straight line that is fitted to the measured shifts of 7 sites. So few sites make the known error itself unsure, and five of them are complex ions, which we calculated in salts of our own choice."]}, "run_times": {"this_property": ["r²SCAN single point with electric field gradients (4 atoms, 10,800 k-points): 5.5 min on 4 vCPUs (Intel Xeon).", "r²SCAN single point with electric field gradients on a coarser k-mesh as a check (4 atoms, 4,000 k-points): 2.3 min on 4 vCPUs (Intel Xeon).", "r²SCAN single point (4 atoms, 2,304 k-points): 75 s on 4 vCPUs (AMD EPYC).", "Together these used 36 vCPU-minutes."]}}